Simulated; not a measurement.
{"formula": "Ba3In2O5Se", "space_group": "P4/mmm", "property": "spin–orbit splittings at the band edges", "method": {"name": "r²SCAN with spin–orbit coupling", "program": "dft", "known_error": "In our tests on 11 semiconductors with no atom heavier than tellurium, r²SCAN's split-off energies were typically 5% under the measured ones (in Carrier and Wei, arXiv:cond-mat/0403409), while its gaps are usually too narrow, and its spin splittings have had only one test against measurement (Sakano et al., arXiv:1205.3005)."}, "notes": ["The bands, and so the gap, were made self-consistent with spin–orbit coupling, with no atom moved.", "The crystal has an inversion, which with time reversal keeps every level twofold, so no band's spins are split.", "The remaining notes are on the crystal's structure and ground state.", "The gap of an oxide of Zn, Cd, In or tetravalent Sn in r²SCAN is often half the real one."], "values": {"r²SCAN_gap_without_the_coupling_eV": 0.93, "r²SCAN_gap_with_the_coupling_eV": 0.8, "valence_top_at": "Γ", "conduction_bottom_at": "Γ", "valence_spin_splitting_meV": 0, "valence_spin_splitting_coefficient_α_eV_Å": 0, "conduction_spin_splitting_meV": 0, "conduction_spin_splitting_coefficient_α_eV_Å": 0}, "structure": {"cell": {"a": 4.224, "c": 11.701}, "sites": [["Ba", "1a", 0, 0, 0], ["Ba", "2g", 0, 0, 0.3453], ["In", "2h", 0.5, 0.5, 0.1772], ["O", "1c", 0.5, 0.5, 0], ["O", "4i", 0, 0.5, 0.2004], ["Se", "1d", 0.5, 0.5, 0.5]], "relaxed_in": "r²SCAN", "starting_structure": "a calculated one, made by putting other elements into a structure from the Materials Project or the Crystallography Open Database and relaxing it with the learned potential PET-OMat"}, "ground_state": {"method": "r²SCAN", "program": "dft", "energy_above_hull_meV_per_atom": 0, "magnetic_order": "none"}, "notes_on_the_results": {"notes": ["Without the coupling, neither edge is a threefold level that lies clear of the other bands, so no split-off energy is given."]}, "run_times": {"this_property": ["r²SCAN+SOC single point with band energies (11 atoms, 100 k-points, with a search for the band edges over many further k-points): 11 s on 16 vCPUs (AMD EPYC)."]}}